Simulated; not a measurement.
{"material": "amorphous SiO₂/largely crystalline HfO₂ with an oxide layer of Th, at 10.9×10¹⁴ cations/cm²", "family": "thinner and thicker dipole layers between amorphous silica and largely crystalline hafnia", "design": {"dopant": "Th", "codopant": null, "share": 50, "cations": 12}, "added_cations_1e14_per_cm2": {"Th": 10.88}, "method": "Learned potentials made this structure. NEP89 quenched the two films, and PET-MAD relaxed them, and then, with every mass set to 25 u, melted the middle of the stack at 5000 K, held it at 3200 K for 4.5 ps, cooled it to 1400 K in 9 ps and then to 100 K, and relaxed it. r²SCAN at 500 eV (PAW, Γ point, dipole correction) then relaxed it for up to 12 steps, towards 0.12 eV/Å. Atoms tagged 0 stayed where the potentials put them, and those tagged 2 moved as one body. The undoped stacks' and crystalline oxides' values were calculated beforehand in the DFT code, with the same PAW files. A threshold shift is the vacuum step of a blank, which is the same stack with a layer of HfO₂, less this stack's. The blank's layer has as many cations as this one. What HSE06 adds to the blank is taken from a blank with eight. No cell was tested for whether bonds still join the silica to the hafnia.", "check_against_measurements": "At this dose the method failed its check. With La, Al and Y, mean shifts from the blank were 0.37 V off, where predicting no shift gives 0.29, though the three came out in the measured order. From the stack with no layer, which wasn't the check's zero, they were 0.20 V off. The measured values were interpolated or scaled from other doses, and the other elements and quantities are unchecked at this one. No measured shift was compared for Th.", "limits": "There is no silicon channel, gate metal or fixed charge, and the layer was put at the interface by hand. The potentials have no explicit long-range electrostatics. PET-MAD's energies favour large dipoles more than r²SCAN's do, so it probably exaggerates differences between layers. The slab's free faces can set its gap. The melt's height is fixed by an assumed volume for each oxide, which the added thickness mostly repeats.", "note": "This is one small glass. Its step scatters from glass to glass by 0.6 to 1.2 V, depending on the layer, so only the mean of many is a prediction. A state's shares are as the DFT code divides it among the atoms, and another division would give other shares.", "zero_of_the_shifts": "The blank only adds HfO₂ to HfO₂, which should shift nothing, yet its vacuum step lies 0.41 ± 0.05 V from that of the stack with no layer, for an unknown cause. So the zero of these shifts is unsure by about that much, and those from the blank were mostly more negative than the measured ones.", "threshold_shift_of_all_cells_V": {"mean": -0.515, "standard_error": 0.069, "cells": 127, "mean_from_the_stack_with_no_layer": -0.105}, "r2SCAN": {"vacuum_step_hafnia_less_silica_eV": -0.957, "slab_gap_eV": 4.416, "highest_filled_state_shares": {"O": 0.95, "Si": 0.0, "Hf": 0.05, "Th": 0.0}, "lowest_empty_state_shares": {"O": 0.4, "Si": 0.0, "Hf": 0.54, "Th": 0.06}, "threshold_shift_V": -0.872, "largest_force_left_eV_per_angstrom": 0.11, "dopants": {"Th": {"effective_coordination_number": 6.61, "oxygen_bond_angstrom": 2.397, "share_of_its_oxygens_on_Si": 0.29, "share_of_its_oxygens_on_Hf": 0.58}}, "Si_O_Si_bridges": 42, "oxygens_on_one_Si": 12, "O_O_bonds": 0}, "structure_from_the_learned_potentials": {"cell_angstrom": [10.5, 10.5, 31.0], "elements": "O Si O O O O Si O O O Si O O O Si O O Si O Si O Si O O O Si O Si Si O Si Si O O O O Si O O O O O Si O O O O O Si Si Si Si O O O O O O O O Si O O Si Si Si O O Si O Si O O Hf O Hf Hf Hf Hf O Hf O Hf Hf O O Hf O Hf O Hf O Hf O O Hf O O O Hf O Hf O O O O O O O O O O Hf O O O O O O O O O O O Hf Hf Hf O Hf O O Hf O O O O Hf O Hf O Hf O O O O Th O Th Th O O O O O Th O O Th O Th Th O O O O Th O O O O O O Th Th Th O O Th O O", "tags": "010100001001101001000101011101000010001111011110110101011011111010010011112211221221121212112222111112212221122121222111122212211112121112222121111111111111111111111111111111111111", "positions_angstrom": [[2.121, 7.28, 5.069], [6.253, 8.456, 9.799], [10.264, 1.556, 7.804], [2.049, 5.637, 14.948], [2.691, 8.242, 7.558], [8.355, 8.876, 6.623], [4.831, 10.38, 5.952], [0.05, 10.174, 5.843], [4.206, 0.356, 12.309], [6.27, 8.581, 8.191], [0.687, 0.964, 6.58], [2.677, 9.07, 11.261], [1.45, 2.47, 9.735], [10.127, 7.461, 5.44], [1.448, 7.98, 11.333], [0.096, 8.623, 7.856], [5.405, 4.219, 6.218], [5.057, 5.699, 10.027], [1.073, 3.748, 7.408], [0.381, 2.865, 8.563], [3.674, 9.359, 5.374], [9.43, 3.939, 10.815], [3.021, 3.514, 5.545], [7.276, 7.847, 15.21], [0.8, 4.905, 5.085], [7.403, 9.737, 11.448], [4.071, 5.379, 13.233], [5.011, 1.711, 12.61], [0.868, 6.426, 5.652], [7.726, 8.338, 10.592], [1.425, 3.586, 5.833], [3.498, 0.993, 8.175], [4.831, 1.484, 5.478], [4.603, 10.494, 7.545], [10.057, 10.437, 14.214], [6.742, 6.724, 6.461], [9.913, 8.779, 6.393], [4.023, 2.496, 7.777], [3.376, 0.656, 9.748], [4.01, 2.971, 12.684], [10.243, 7.684, 14.452], [6.149, 4.963, 10.981], [6.857, 8.356, 6.705], [3.704, 4.989, 10.622], [1.8, 6.824, 12.422], [10.014, 3.996, 9.317], [5.201, 7.297, 10.244], [1.055, 6.288, 7.271], [3.436, 4.402, 12.145], [6.766, 3.535, 11.416], [1.317, 7.613, 8.161], [0.325, 9.068, 13.752], [0.813, 2.128, 5.43], [0.25, 8.815, 12.107], [2.126, 0.716, 7.322], [5.681, 7.368, 13.209], [1.83, 1.098, 11.869], [6.137, 9.443, 5.709], [8.003, 3.312, 10.452], [1.3, 7.437, 9.794], [3.026, 0.135, 11.238], [1.841, 3.896, 12.066], [7.29, 3.684, 12.947], [5.452, 5.758, 6.832], [6.33, 8.562, 14.072], [3.242, 7.932, 6.04], [4.287, 6.706, 6.225], [5.967, 9.867, 10.595], [4.372, 2.923, 6.234], [5.309, 5.519, 8.438], [1.266, 2.512, 11.346], [1.705, 3.112, 17.05], [2.223, 9.625, 20.068], [7.702, 5.83, 20.434], [2.578, 3.422, 23.91], [4.328, 4.836, 24.396], [5.622, 1.692, 15.981], [2.782, 3.37, 21.767], [4.328, 10.084, 24.41], [6.082, 5.948, 24.116], [6.318, 3.145, 21.883], [9.577, 3.419, 23.914], [0.828, 4.834, 24.396], [2.456, 8.769, 21.8], [1.05, 4.503, 22.134], [2.578, 0.696, 24.114], [9.59, 8.235, 21.751], [4.327, 8.71, 25.881], [0.879, 2.214, 18.82], [7.824, 3.461, 25.869], [4.462, 5.756, 20.386], [2.078, 0.529, 17.846], [9.579, 2.168, 25.498], [2.577, 8.67, 23.926], [4.325, 3.464, 25.867], [0.829, 10.082, 24.41], [7.865, 1.864, 15.585], [7.791, 1.918, 21.753], [6.086, 4.328, 20.173], [1.983, 8.8, 18.189], [3.891, 7.432, 21.301], [7.83, 4.834, 24.4], [0.828, 6.268, 25.927], [6.109, 6.992, 19.967], [4.329, 1.025, 25.926], [6.075, 3.424, 23.912], [6.076, 8.672, 23.926], [4.387, 4.68, 22.222], [7.798, 7.347, 21.85], [0.829, 1.024, 25.928], [0.831, 3.463, 25.867], [7.736, 8.569, 17.887], [2.578, 7.415, 25.505], [4.559, 2.215, 21.366], [7.834, 6.268, 25.93], [9.578, 0.691, 24.118], [6.08, 0.697, 24.116], [1.723, 6.868, 18.968], [7.641, 4.733, 22.145], [2.147, 2.003, 20.399], [9.26, 9.615, 20.326], [9.58, 5.946, 24.112], [9.576, 8.668, 23.925], [4.328, 6.269, 25.925], [9.4, 0.756, 21.673], [7.827, 10.082, 24.412], [6.079, 2.172, 25.497], [0.585, 9.997, 22.305], [6.054, 4.02, 18.092], [6.228, 0.097, 17.007], [4.845, 2.326, 17.985], [2.579, 2.173, 25.496], [4.176, 9.931, 22.213], [2.577, 5.948, 24.111], [8.534, 5.328, 15.072], [8.023, 9.886, 22.376], [0.846, 5.633, 20.435], [7.829, 1.023, 25.931], [9.58, 7.414, 25.505], [0.828, 8.71, 25.881], [6.08, 7.417, 25.507], [2.749, 4.691, 20.192], [7.824, 8.708, 25.883], [7.561, 2.558, 18.211], [8.366, 0.489, 11.519], [3.335, 7.458, 14.277], [7.177, 9.544, 13.098], [8.552, 1.535, 13.55], [2.304, 5.362, 17.216], [7.731, 5.306, 18.17], [9.82, 1.559, 19.913], [10.176, 2.678, 11.671], [6.286, 10.47, 19.887], [3.665, 1.482, 15.475], [6.067, 8.835, 21.475], [10.31, 3.043, 14.654], [5.074, 9.156, 14.926], [8.172, 0.324, 18.441], [9.553, 6.565, 20.223], [4.082, 0.776, 19.512], [9.11, 3.594, 16.709], [1.843, 9.34, 14.304], [4.936, 6.431, 15.719], [0.149, 8.887, 17.352], [0.056, 5.572, 16.679], [1.575, 1.193, 15.703], [4.114, 9.209, 18.462], [10.097, 1.526, 17.286], [4.492, 5.407, 18.322], [0.96, 7.349, 21.734], [2.849, 7.737, 16.648], [6.06, 3.779, 16.048], [0.14, 5.35, 13.804], [5.562, 8.312, 17.119], [6.327, 5.403, 14.338], [5.954, 1.499, 13.895], [9.601, 5.196, 11.772], [9.198, 7.376, 16.624], [0.312, 4.149, 19.09], [5.898, 2.178, 11.315]]}, "structure_after_r2SCAN": {"cell_angstrom": [10.5, 10.5, 31.0], "elements": "O Si O O O O Si O O O Si O O O Si O O Si O Si O Si O O O Si O Si Si O Si Si O O O O Si O O O O O Si O O O O O Si Si Si Si O O O O O O O O Si O O Si Si Si O O Si O Si O O Hf O Hf Hf Hf Hf O Hf O Hf Hf O O Hf O Hf O Hf O Hf O O Hf O O O Hf O Hf O O O O O O O O O O Hf O O O O O O O O O O O Hf Hf Hf O Hf O O Hf O O O O Hf O Hf O Hf O O O O Th O Th Th O O O O O Th O O Th O Th Th O O O O Th O O O O O O Th Th Th O O Th O O", "tags": "010100001001101001000101011101000010001111011110110101011011111010010011112211221221121212112222111112212221122121222111122212211112121112222121111111111111111111111111111111111111", "positions_angstrom": [[2.121, 7.28, 5.069], [6.151, 8.448, 9.785], [10.264, 1.556, 7.804], [1.916, 5.665, 14.726], [2.691, 8.242, 7.558], [8.355, 8.876, 6.623], [4.831, 10.38, 5.952], [0.05, 10.174, 5.843], [4.077, 0.363, 12.205], [6.27, 8.581, 8.191], [0.687, 0.964, 6.58], [2.498, 9.1, 11.21], [1.428, 2.494, 9.736], [10.127, 7.461, 5.44], [1.277, 8.004, 11.253], [0.096, 8.623, 7.856], [5.405, 4.219, 6.218], [4.906, 5.734, 9.981], [1.073, 3.748, 7.408], [0.381, 2.865, 8.563], [3.674, 9.359, 5.374], [9.279, 4.005, 10.654], [3.021, 3.514, 5.545], [7.131, 7.738, 14.936], [0.8, 4.905, 5.085], [7.323, 9.746, 11.361], [3.927, 5.382, 13.035], [4.887, 1.737, 12.353], [0.868, 6.426, 5.652], [7.606, 8.293, 10.596], [1.425, 3.586, 5.833], [3.498, 0.993, 8.175], [4.831, 1.484, 5.478], [4.603, 10.494, 7.545], [9.874, 10.432, 14.05], [6.742, 6.724, 6.461], [9.913, 8.779, 6.393], [4.023, 2.496, 7.777], [3.273, 0.664, 9.727], [3.864, 2.975, 12.301], [10.03, 7.689, 14.265], [5.93, 4.962, 10.997], [6.857, 8.356, 6.705], [3.491, 5.062, 10.446], [1.61, 6.843, 12.322], [9.991, 4.027, 9.219], [5.039, 7.331, 10.181], [1.055, 6.288, 7.271], [3.257, 4.434, 11.954], [6.661, 3.519, 11.204], [1.317, 7.613, 8.161], [0.127, 9.063, 13.59], [0.813, 2.128, 5.43], [0.04, 8.83, 11.941], [2.126, 0.716, 7.322], [5.484, 7.479, 12.959], [1.646, 1.123, 11.856], [6.137, 9.443, 5.709], [7.841, 3.482, 10.148], [1.241, 7.393, 9.755], [2.845, 0.162, 11.2], [1.658, 3.936, 12.022], [7.261, 3.611, 12.705], [5.452, 5.758, 6.832], [6.177, 8.578, 13.915], [3.242, 7.932, 6.04], [4.287, 6.706, 6.225], [5.892, 9.889, 10.516], [4.372, 2.923, 6.234], [5.309, 5.519, 8.438], [1.091, 2.542, 11.313], [1.506, 3.108, 16.763], [1.796, 9.644, 19.668], [7.454, 5.904, 20.042], [2.314, 3.419, 23.463], [4.064, 4.834, 23.949], [5.324, 1.712, 15.716], [2.563, 3.372, 21.312], [4.064, 10.081, 23.962], [5.818, 5.946, 23.669], [6.079, 3.184, 21.43], [9.313, 3.416, 23.467], [0.564, 4.831, 23.949], [2.193, 8.796, 21.358], [0.82, 4.503, 21.695], [2.314, 0.694, 23.666], [9.342, 8.283, 21.295], [4.063, 8.707, 25.434], [0.637, 2.219, 18.501], [7.56, 3.458, 25.422], [4.203, 5.818, 20.004], [1.951, 0.491, 17.43], [9.315, 2.165, 25.051], [2.313, 8.668, 23.479], [4.06, 3.462, 25.42], [0.565, 10.079, 23.962], [7.548, 1.412, 15.588], [7.534, 1.952, 21.4], [5.854, 4.436, 19.734], [1.744, 8.825, 17.841], [3.632, 7.445, 20.948], [7.566, 4.831, 23.952], [0.563, 6.266, 25.48], [5.859, 7.082, 19.532], [4.064, 1.022, 25.479], [5.811, 3.421, 23.465], [5.811, 8.669, 23.479], [4.138, 4.698, 21.787], [7.553, 7.381, 21.422], [0.564, 1.021, 25.481], [0.567, 3.46, 25.42], [7.445, 8.744, 17.474], [2.314, 7.412, 25.058], [4.349, 2.289, 20.83], [7.569, 6.265, 25.483], [9.314, 0.688, 23.671], [5.816, 0.694, 23.669], [1.459, 6.864, 18.567], [7.403, 4.762, 21.714], [1.942, 1.989, 19.997], [8.982, 9.661, 19.889], [9.315, 5.944, 23.665], [9.312, 8.665, 23.478], [4.064, 6.267, 25.478], [9.13, 0.78, 21.275], [7.562, 10.079, 23.964], [5.814, 2.169, 25.05], [0.307, 10.006, 21.881], [5.816, 4.19, 17.647], [5.521, 0.223, 17.029], [4.52, 2.636, 17.525], [2.315, 2.17, 25.048], [3.904, 9.961, 21.771], [2.313, 5.946, 23.664], [8.371, 5.315, 14.752], [7.764, 9.894, 21.942], [0.582, 5.656, 20.042], [7.564, 1.02, 25.484], [9.316, 7.412, 25.058], [0.564, 8.707, 25.434], [5.816, 7.414, 25.06], [2.512, 4.715, 19.72], [7.559, 8.706, 25.436], [7.312, 2.754, 17.946], [8.291, 0.494, 11.399], [3.204, 7.488, 14.057], [7.057, 9.611, 13.011], [8.295, 1.482, 13.472], [2.104, 5.311, 16.931], [7.504, 5.519, 17.696], [9.559, 1.622, 19.562], [9.988, 2.728, 11.518], [6.075, 10.605, 19.6], [3.439, 1.59, 15.041], [5.805, 8.903, 21.047], [10.023, 2.969, 14.456], [4.965, 9.174, 14.81], [7.86, 0.443, 17.997], [9.302, 6.606, 19.75], [3.953, 0.822, 18.957], [8.883, 3.66, 16.464], [1.653, 9.348, 14.1], [4.807, 6.375, 15.426], [-0.078, 8.904, 17.018], [-0.15, 5.534, 16.316], [1.34, 1.23, 15.36], [3.907, 9.06, 18.446], [9.872, 1.567, 16.98], [4.303, 5.631, 17.933], [0.695, 7.358, 21.312], [2.791, 7.811, 16.37], [6.092, 3.766, 15.646], [-0.045, 5.38, 13.633], [5.252, 8.146, 17.002], [6.216, 5.439, 13.979], [5.812, 1.599, 13.651], [9.419, 5.277, 11.593], [8.954, 7.367, 16.439], [0.014, 4.146, 18.708], [5.817, 2.15, 11.066]]}, "run_times": ["melt and quench of 2 cells with the learned potential PET-MAD, 64 runs (180 atoms): 2,198 to 5,347 s each on 4 vCPUs (AMD EPYC, Intel Xeon).", "r²SCAN relaxation, 127 runs (180 atoms): 214 to 1,680 s each on 16 vCPUs (AMD EPYC, Intel Xeon).", "HSE06 single point, 4 runs (180 atoms): 546 to 1,137 s each on 16 vCPUs (AMD EPYC, Intel Xeon)."]}